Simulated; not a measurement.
{"formula": "CrFe3Rh4", "space_group": "P4/mmm", "property": "relaxed structure and formation energy", "method": {"name": "r²SCAN", "program": "dft", "known_error": "On magnetic metals in our tests, it missed measured formation enthalpies by 0.08 eV per atom and volumes by 2% on average. Its competing phases and elements may have used any of our builds. Put on one zero, their energies agreed within 0.13 meV per atom in nine of ten, but about one magnetic run in fifty ended in another state."}, "notes": ["A learned potential took the relaxation's first steps, and DFT finished it. No distortion of lower symmetry was looked for, except any that an order of spins or orbitals brings, so the crystal may be unstable against one.", "The hull is built from a list of measured and predicted phases of these elements, in the same method. Most of those were relaxed by a learned potential and then loosely by DFT, which in a few left the potential's cell as it was.", "In our tests the cohesive energies of 22 transition metals missed by 0.4 eV per atom on average, and a compound carries its elements' errors in proportion.", "The states at the Fermi level are averaged over about 0.1 eV.", "A label such as Fe1 counts that element's sites, in the structure's order.", "The formation energy is relative to antiferromagnetic bcc Cr, ferromagnetic bcc Fe and fcc Rh.", "Our list of phases has no other structure of this formula, so none was compared.", "r²SCAN puts the magnetic metals Cr, Fe and Co too low in energy beside many of their compounds, so one that has been made can seem unstable, most of all where that element is among its competing phases. In our tests, the formation energies of CoSb, Co₂P, Zr₂Co, HfCo₂, FeGe, FeSi and Cr₃Si lay about 0.1 to 0.2 eV per atom above measured ones, but those of Pt's alloys with Cr or Fe (CrPt₃, FePt, FePt₃ and Fe₃Pt) lay about as far below.", "The calculation leaves out spin–orbit coupling, which is strong on Rh, and can change or remove the moments, and with them the order and any gap.", "r²SCAN can give a metal moments that are too large, or that the real one lacks, and can choose the wrong order."], "caution": "Some of these results are doubtful; see the notes after them.", "values": {"formation_energy_eV_per_atom": -0.181, "energy_above_hull_meV_per_atom": 33, "cohesive_energy_eV_per_atom": 5.09, "band_gap_eV": 0.0, "states_at_fermi_level_per_eV_per_atom": 0.58, "unenhanced_sommerfeld_coefficient_mJ_per_K2_per_mol_of_atoms": 1.36, "density_g_per_cm3": 9.66, "volume_Å3_per_atom": 13.56, "magnetic_order": "ferrimagnetic", "kind_of_order_is_decided_in_this_method": true, "net_moment_μB_per_formula_unit": 13.42, "dimensions_of_bonding": 3, "is_polar": false, "nearest_neighbours_Å": {"Fe–Rh": 2.58, "Cr–Rh": 2.63}, "neighbours": {"Cr": "8 Rh at 2.63 Å and 6 Fe (4 at 2.99 and 2 at 3.03 Å)", "Fe1": "8 Rh at 2.58 Å, 4 Fe at 2.99 Å and 2 Cr at 3.03 Å", "Fe2": "8 Rh at 2.63 Å, 4 Cr at 2.99 Å and 2 Fe at 3.03 Å", "Fe3": "8 Rh at 2.58 Å and 6 Fe (4 at 2.99 and 2 at 3.03 Å)", "Rh": "6 Fe (4 at 2.58 and 2 at 2.63 Å), 2 Cr at 2.63 Å and 6 Rh (1 at 2.95, 4 at 2.99 and 1 at 3.11 Å)"}, "lowest_mixture_of_other_formulas": [{"formula": "FeRh", "space_group": "Pm-3m", "share_of_atoms": 0.75, "formation_energy_eV_per_atom": -0.235, "structure_is_from": "the Materials Project"}, {"formula": "CrRh", "space_group": "P4/mmm", "share_of_atoms": 0.25, "formation_energy_eV_per_atom": -0.15, "structure_is_by_analogy": true}], "energy_above_that_mixture_meV_per_atom": 33}, "structure": {"cell": {"a": 4.231, "c": 6.06}, "sites": [["Cr", "1a", 0, 0, 0], ["Fe", "1b", 0, 0, 0.5], ["Fe", "1c", 0.5, 0.5, 0], ["Fe", "1d", 0.5, 0.5, 0.5], ["Rh", "4i", 0, 0.5, 0.2568]], "relaxed_in": "r²SCAN", "before_relaxation": {"source": "a calculated one from the Alexandria database", "space_group": "Pmma", "cell": {"a": 8.602, "b": 5.466, "c": 4.513}, "sites": [["Cr", "2a", 0, 0, 0], ["Fe", "2b", 0, 0.5, 0], ["Fe", "2e", 0.25, 0, 0.3556], ["Fe", "2f", 0.25, 0.5, 0.3565], ["Rh", "4h", 0, 0.2475, 0.5], ["Rh", "4k", 0.25, 0.2506, 0.8664]]}}, "notes_on_the_results": {"notes": ["The crystal's relaxation moved far from the starting structure.", "The crystal's relaxation began in space group Pmma with 16 atoms in the primitive cell, and ended within 0.03 Å of the higher symmetry of space group P4/mmm.", "In its magnetic order, a distortion shifts atoms by up to 0.06 Å, which is averaged out in the structure that is given."]}, "run_times": {"relaxation_and_ground_state": ["The learned potential PET-OMat, first guess at the structure, which DFT may not use (16 atoms): 13 s on 4 vCPUs (AMD EPYC).", "r²SCAN single point (16 atoms, 48 k-points, spin-polarised): 20 s on 4 vCPUs (Intel Xeon).", "r²SCAN single point, 64 runs (spin-polarised): from 8 s (16 atoms, 210 k-points, light settings) to 1.8 min (32 atoms, 120 k-points, light settings) on 16 vCPUs, summing to 27 min.", "r²SCAN relaxation, 9 runs (16 atoms, spin-polarised): from 20 s (168 k-points, 5 steps) to 57 s (180 k-points, 9 steps) on 16 vCPUs (AMD EPYC), summing to 5.4 min.", "r²SCAN single point with band energies, 2 runs (16 atoms, 420 k-points, spin-polarised): 59 s (bands at 150 k-points) and 62 s (bands at 151 k-points) on 16 vCPUs (AMD EPYC).", "Together these used 9.2 vCPU-hours."]}}